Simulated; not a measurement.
{"formula": "Ca3Cu2O4F2", "space_group": "I4/mmm", "property": "lattice thermal conductivity", "of": {"temperature_K": 300}, "method": {"name": "harmonic phonons by finite displacements in r²SCAN", "program": "Our DFT code for the forces and phonopy 4.13 for the interpolation, with our own scripts for the force constants and sums", "known_error": "In our tests of r²SCAN, 11 of 136 crystals with a measured structure had an imaginary mode, and in 7 crystals whose lowest mode was at 20i to 73i cm⁻¹, VASP's lay within 9 cm⁻¹ of it."}, "notes": ["Its magnetic state has less symmetry than its space group, as has any distortion that comes with it, which can split modes, and where it makes two kinds of one named point, the softer is listed.", "Wavevectors q are in the reciprocal axes of the conventional cell.", "The remaining notes are on the crystal's structure and ground state.", "r²SCAN can choose the wrong magnetic order, or give one to a crystal that really has none."], "caution": "Some of these results are doubtful; see the notes after them.", "values": {"conductivity_W_per_m_K": null}, "structure": {"cell": {"a": 3.808, "c": 18.622}, "sites": [["Ca", "2a", 0, 0, 0], ["Ca", "4e", 0, 0, 0.1671], ["Cu", "4e", 0, 0, 0.4179], ["O", "8g", 0, 0.5, 0.086], ["F", "4e", 0, 0, 0.2876]], "relaxed_in": "r²SCAN", "starting_structure": "a calculated one from the Open Quantum Materials Database"}, "ground_state": {"method": "r²SCAN", "program": "our DFT code", "energy_above_hull_meV_per_atom": 68, "magnetic_order": "antiferromagnetic"}, "notes_on_the_results": {"notes": ["No conductivity was calculated, since the Boltzmann equation needs every phonon to be real.", "There are imaginary modes at 4 of the 5 wavevectors that were calculated. The lowest calculated mode is 135i cm⁻¹ at q = (1/2, 1/2, 0). It has 80% of its kinetic energy on F and 13% on Ca, and moves the atoms mostly perpendicular to c. F moves furthest. So the crystal would distort at 0 K, unless zero-point motion prevents it. Heat can make such a structure stable, which harmonic phonons can't show.", "The remaining notes are on the crystal's structure and ground state.", "Without a U, the gap in r²SCAN of a compound with moments on an open d shell can be several times too narrow."]}, "run_times": {"this_property": ["Our DFT code, r²SCAN single point, 49 runs (spin-polarised): from 26 s (22 atoms, 256 k-points) to 6.7 min (44 atoms, 128 k-points) on 16 vCPUs, summing to 2.1 h.", "Our DFT code, PBEsol+U single point, 4 runs (22 atoms, spin-polarised): from 10 s (24 k-points, light settings) to 27 s (36 k-points) on 4 vCPUs (Intel Xeon), summing to 81 s.", "Our DFT code, PBEsol+U search for the lowest filling of the orbitals, 2 runs (22 atoms, 15 k-points, spin-polarised, light settings): 18 to 28 s each on 4 vCPUs (Intel Xeon).", "Our DFT code, PBEsol+U relaxation, 2 runs (22 atoms, spin-polarised): 13 s (144 k-points, 2 steps) and 18 s (36 k-points, 7 steps) on 16 vCPUs (Intel Xeon).", "Our DFT code, PBEsol+U single point with band energies, 2 runs (22 atoms, 144 k-points, spin-polarised): 18 s (bands at 46 k-points) and 37 s (bands at 99 k-points) on 16 vCPUs (Intel Xeon).", "Our DFT code, PBEsol+U DFPT permittivity and Born charges with their ground state (22 atoms, 75 k-points, 6×6×6 k-mesh for the density and further k-points of its own for the field's response, spin-polarised): 2.1 min on 16 vCPUs (Intel Xeon).", "phonopy, phonon spectrum and thermal properties from given force constants (11 atoms): 3 s on 4 vCPUs (AMD EPYC).", "phonopy, phonon density of states from given force constants (11 atoms): 3 s on 4 vCPUs (AMD EPYC).", "Together these used 35 vCPU-hours."]}}